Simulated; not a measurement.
{"series": "Core levels after adsorption of BuOH on Ru(0001)", "what_changes": "how the surface is ended", "about": "These values are gathered from the members' own records, and the series may have further members that aren't given here. A pair of members is compared in the methods that have both. The methods disagree on it if two put it in opposite orders, each by more than any stated margin, and it's otherwise too close to tell if one is within that margin. Signs are counted likewise. A percentage is null where the mean size is within the margin. Agreement between methods doesn't show that they're right.", "quantities": [{"quantity": "O 1s binding energy from the Fermi level, in eV", "methods_and_checks": ["Plane-wave PAW DFT in VASP 6.6.1, as the difference of total energies with and without a core hole, corrected on a surface for the hole's periodic images. Each functional takes the same structure, which r²SCAN+rVV10 in our DFT code relaxed, mostly from a learned potential's proposal. Each element's binding energies are tied to one measured line, so the functionals' agreement on their size shows little, and it's their changes between members that test them. The runs have a frozen core, and on our test molecules r²SCAN's 2p shifts of Al, Si, P and S were on average 6 to 7% larger than all-electron PySCF's, by up to 0.6 eV, and some metals' were off by as large a share or more. A small shift whose initial- and final-state parts nearly cancel can be off by a larger one. A member with unlike atoms of an element gives the sort that its note names. Unless the quantity names an element, that atom can be of another element from one member to the next, as the one that binds comes first. Outside metals each face has its own zero, its vacuum level, so a change of binding energy between faces includes that of their potentials, and spectra wouldn't show it as it stands. Members can differ in their site and coverage, and their own records have the known errors."], "members": [{"member": "bare Ru(0001)", "note": "1s of O in BuOH, bonded to H and C, and to Ru of the surface; its sort is unchecked against measurements", "r²SCAN": 532.96, "RPBE": 532.91, "PBEsol": 532.93}, {"member": "Ru(0001), with a quarter layer of O in hcp hollows (2×2)", "note": "1s of O in BuOH, bonded to H and C, and to Ru of the surface; its sort is unchecked against measurements", "r²SCAN": 532.87, "RPBE": 532.86, "PBEsol": 532.87}], "agreement": {"margin": 0.1, "all methods": {"on_each_member's_sign": {"agree": 2, "disagree": 0}, "on_each_pair's_order": {"agree": 0, "disagree": 0, "too_close_to_tell": 1}}, "RPBE against r²SCAN": {"on_each_member's_sign": {"agree": 2, "disagree": 0}, "on_each_pair's_order": {"agree": 0, "disagree": 0, "too_close_to_tell": 1}, "mean_difference": -0.03, "mean_absolute_difference_as_percent_of_the_mean_size": 0.0, "mean_absolute_difference_in_changes_between_members_as_percent_of_their_mean_size": null}, "PBEsol against r²SCAN": {"on_each_member's_sign": {"agree": 2, "disagree": 0}, "on_each_pair's_order": {"agree": 0, "disagree": 0, "too_close_to_tell": 1}, "mean_difference": -0.015, "mean_absolute_difference_as_percent_of_the_mean_size": 0.0, "mean_absolute_difference_in_changes_between_members_as_percent_of_their_mean_size": null}}}, {"quantity": "shift from free BuOH's O bonded to H and C, in eV", "methods_and_checks": ["Plane-wave PAW DFT in VASP 6.6.1, as the difference of total energies with and without a core hole, corrected on a surface for the hole's periodic images. Each functional takes the same structure, which r²SCAN+rVV10 in our DFT code relaxed, mostly from a learned potential's proposal. Each element's binding energies are tied to one measured line, so the functionals' agreement on their size shows little, and it's their changes between members that test them. The runs have a frozen core, and on our test molecules r²SCAN's 2p shifts of Al, Si, P and S were on average 6 to 7% larger than all-electron PySCF's, by up to 0.6 eV, and some metals' were off by as large a share or more. A small shift whose initial- and final-state parts nearly cancel can be off by a larger one. A member with unlike atoms of an element gives the sort that its note names. Unless the quantity names an element, that atom can be of another element from one member to the next, as the one that binds comes first. Outside metals each face has its own zero, its vacuum level, so a change of binding energy between faces includes that of their potentials, and spectra wouldn't show it as it stands. Members can differ in their site and coverage, and their own records have the known errors."], "members": [{"member": "bare Ru(0001)", "note": "1s of O in BuOH, bonded to H and C, and to Ru of the surface; counted from free BuOH's O bonded to H and C; its sort is unchecked against measurements", "r²SCAN": -0.63, "RPBE": -0.82, "PBEsol": -0.6}, {"member": "Ru(0001), with a quarter layer of O in hcp hollows (2×2)", "note": "1s of O in BuOH, bonded to H and C, and to Ru of the surface; counted from free BuOH's O bonded to H and C; its sort is unchecked against measurements", "r²SCAN": -0.56, "RPBE": -0.71, "PBEsol": -0.53}], "agreement": {"margin": 0.1, "all methods": {"on_each_member's_sign": {"agree": 2, "disagree": 0}, "on_each_pair's_order": {"agree": 0, "disagree": 0, "too_close_to_tell": 1}}, "RPBE against r²SCAN": {"on_each_member's_sign": {"agree": 2, "disagree": 0}, "on_each_pair's_order": {"agree": 0, "disagree": 0, "too_close_to_tell": 1}, "mean_difference": -0.17, "mean_absolute_difference_as_percent_of_the_mean_size": 28.6, "mean_absolute_difference_in_changes_between_members_as_percent_of_their_mean_size": null}, "PBEsol against r²SCAN": {"on_each_member's_sign": {"agree": 2, "disagree": 0}, "on_each_pair's_order": {"agree": 0, "disagree": 0, "too_close_to_tell": 1}, "mean_difference": 0.03, "mean_absolute_difference_as_percent_of_the_mean_size": 5.0, "mean_absolute_difference_in_changes_between_members_as_percent_of_their_mean_size": null}}}, {"quantity": "C 1s binding energy from the Fermi level, in eV", "methods_and_checks": ["Plane-wave PAW DFT in VASP 6.6.1, as the difference of total energies with and without a core hole, corrected on a surface for the hole's periodic images. Each functional takes the same structure, which r²SCAN+rVV10 in our DFT code relaxed, mostly from a learned potential's proposal. Each element's binding energies are tied to one measured line, so the functionals' agreement on their size shows little, and it's their changes between members that test them. The runs have a frozen core, and on our test molecules r²SCAN's 2p shifts of Al, Si, P and S were on average 6 to 7% larger than all-electron PySCF's, by up to 0.6 eV, and some metals' were off by as large a share or more. A small shift whose initial- and final-state parts nearly cancel can be off by a larger one. A member with unlike atoms of an element gives the sort that its note names. Unless the quantity names an element, that atom can be of another element from one member to the next, as the one that binds comes first. Outside metals each face has its own zero, its vacuum level, so a change of binding energy between faces includes that of their potentials, and spectra wouldn't show it as it stands. Members can differ in their site and coverage, and their own records have the known errors."], "members": [{"member": "bare Ru(0001)", "note": "1s of C in BuOH, bonded to 2 H, O and C; its sort is unchecked against measurements", "r²SCAN": 286.41, "RPBE": 286.32, "PBEsol": 286.25}, {"member": "Ru(0001), with a quarter layer of O in hcp hollows (2×2)", "note": "1s of C in BuOH, bonded to 2 H, O and C; its sort is unchecked against measurements", "r²SCAN": 286.19, "RPBE": 286.16, "PBEsol": 286.08}], "agreement": {"margin": 0.1, "all methods": {"on_each_member's_sign": {"agree": 2, "disagree": 0}, "on_each_pair's_order": {"agree": 1, "disagree": 0}}, "RPBE against r²SCAN": {"on_each_member's_sign": {"agree": 2, "disagree": 0}, "on_each_pair's_order": {"agree": 1, "disagree": 0}, "mean_difference": -0.06, "mean_absolute_difference_as_percent_of_the_mean_size": 0.0, "mean_absolute_difference_in_changes_between_members_as_percent_of_their_mean_size": 27.3}, "PBEsol against r²SCAN": {"on_each_member's_sign": {"agree": 2, "disagree": 0}, "on_each_pair's_order": {"agree": 1, "disagree": 0}, "mean_difference": -0.135, "mean_absolute_difference_as_percent_of_the_mean_size": 0.0, "mean_absolute_difference_in_changes_between_members_as_percent_of_their_mean_size": 22.7}}}, {"quantity": "shift from free BuOH's C bonded to 2 H, O and C, in eV", "methods_and_checks": ["Plane-wave PAW DFT in VASP 6.6.1, as the difference of total energies with and without a core hole, corrected on a surface for the hole's periodic images. Each functional takes the same structure, which r²SCAN+rVV10 in our DFT code relaxed, mostly from a learned potential's proposal. Each element's binding energies are tied to one measured line, so the functionals' agreement on their size shows little, and it's their changes between members that test them. The runs have a frozen core, and on our test molecules r²SCAN's 2p shifts of Al, Si, P and S were on average 6 to 7% larger than all-electron PySCF's, by up to 0.6 eV, and some metals' were off by as large a share or more. A small shift whose initial- and final-state parts nearly cancel can be off by a larger one. A member with unlike atoms of an element gives the sort that its note names. Unless the quantity names an element, that atom can be of another element from one member to the next, as the one that binds comes first. Outside metals each face has its own zero, its vacuum level, so a change of binding energy between faces includes that of their potentials, and spectra wouldn't show it as it stands. Members can differ in their site and coverage, and their own records have the known errors."], "members": [{"member": "bare Ru(0001)", "note": "1s of C in BuOH, bonded to 2 H, O and C; counted from free BuOH's C bonded to 2 H, O and C; its sort is unchecked against measurements", "r²SCAN": -0.63, "RPBE": -0.81, "PBEsol": -0.68}, {"member": "Ru(0001), with a quarter layer of O in hcp hollows (2×2)", "note": "1s of C in BuOH, bonded to 2 H, O and C; counted from free BuOH's C bonded to 2 H, O and C; its sort is unchecked against measurements", "r²SCAN": -0.69, "RPBE": -0.81, "PBEsol": -0.71}], "agreement": {"margin": 0.1, "all methods": {"on_each_member's_sign": {"agree": 2, "disagree": 0}, "on_each_pair's_order": {"agree": 0, "disagree": 0, "too_close_to_tell": 1}}, "RPBE against r²SCAN": {"on_each_member's_sign": {"agree": 2, "disagree": 0}, "on_each_pair's_order": {"agree": 0, "disagree": 0, "too_close_to_tell": 1}, "mean_difference": -0.15, "mean_absolute_difference_as_percent_of_the_mean_size": 22.7, "mean_absolute_difference_in_changes_between_members_as_percent_of_their_mean_size": null}, "PBEsol against r²SCAN": {"on_each_member's_sign": {"agree": 2, "disagree": 0}, "on_each_pair's_order": {"agree": 0, "disagree": 0, "too_close_to_tell": 1}, "mean_difference": -0.035, "mean_absolute_difference_as_percent_of_the_mean_size": 5.3, "mean_absolute_difference_in_changes_between_members_as_percent_of_their_mean_size": null}}}, {"quantity": "shift from free BuOH's C bonded to 2 H and 2 C, in eV", "methods_and_checks": ["Plane-wave PAW DFT in VASP 6.6.1, as the difference of total energies with and without a core hole, corrected on a surface for the hole's periodic images. Each functional takes the same structure, which r²SCAN+rVV10 in our DFT code relaxed, mostly from a learned potential's proposal. Each element's binding energies are tied to one measured line, so the functionals' agreement on their size shows little, and it's their changes between members that test them. The runs have a frozen core, and on our test molecules r²SCAN's 2p shifts of Al, Si, P and S were on average 6 to 7% larger than all-electron PySCF's, by up to 0.6 eV, and some metals' were off by as large a share or more. A small shift whose initial- and final-state parts nearly cancel can be off by a larger one. A member with unlike atoms of an element gives the sort that its note names. Unless the quantity names an element, that atom can be of another element from one member to the next, as the one that binds comes first. Outside metals each face has its own zero, its vacuum level, so a change of binding energy between faces includes that of their potentials, and spectra wouldn't show it as it stands. Members can differ in their site and coverage, and their own records have the known errors."], "members": [{"member": "bare Ru(0001)", "note": "1s of C in BuOH, bonded to 2 H and 2 C; counted from free BuOH's C bonded to 2 H and 2 C (the mean of 2 such atoms, at 290.44 eV in r²SCAN, which lie from 290.39 to 290.48); its sort is unchecked against measurements", "r²SCAN": -0.76, "RPBE": -0.92, "PBEsol": -0.81}, {"member": "Ru(0001), with a quarter layer of O in hcp hollows (2×2)", "note": "1s of C in BuOH, bonded to 2 H and 2 C; counted from free BuOH's C bonded to 2 H and 2 C (the mean of 2 such atoms, at 290.44 eV in r²SCAN, which lie from 290.39 to 290.48); its own record has a doubt; its sort is unchecked against measurements. With a hole in every cell the work function is under 2 eV, so the species probably draws too many electrons.", "r²SCAN": -0.62, "RPBE": -0.67, "PBEsol": -0.64}], "agreement": {"margin": 0.1, "all methods": {"on_each_member's_sign": {"agree": 2, "disagree": 0}, "on_each_pair's_order": {"agree": 1, "disagree": 0}}, "RPBE against r²SCAN": {"on_each_member's_sign": {"agree": 2, "disagree": 0}, "on_each_pair's_order": {"agree": 1, "disagree": 0}, "mean_difference": -0.105, "mean_absolute_difference_as_percent_of_the_mean_size": 15.2, "mean_absolute_difference_in_changes_between_members_as_percent_of_their_mean_size": 78.6}, "PBEsol against r²SCAN": {"on_each_member's_sign": {"agree": 2, "disagree": 0}, "on_each_pair's_order": {"agree": 1, "disagree": 0}, "mean_difference": -0.035, "mean_absolute_difference_as_percent_of_the_mean_size": 5.1, "mean_absolute_difference_in_changes_between_members_as_percent_of_their_mean_size": 21.4}}}, {"quantity": "shift from free BuOH's C bonded to 3 H and C, in eV", "methods_and_checks": ["Plane-wave PAW DFT in VASP 6.6.1, as the difference of total energies with and without a core hole, corrected on a surface for the hole's periodic images. Each functional takes the same structure, which r²SCAN+rVV10 in our DFT code relaxed, mostly from a learned potential's proposal. Each element's binding energies are tied to one measured line, so the functionals' agreement on their size shows little, and it's their changes between members that test them. The runs have a frozen core, and on our test molecules r²SCAN's 2p shifts of Al, Si, P and S were on average 6 to 7% larger than all-electron PySCF's, by up to 0.6 eV, and some metals' were off by as large a share or more. A small shift whose initial- and final-state parts nearly cancel can be off by a larger one. A member with unlike atoms of an element gives the sort that its note names. Unless the quantity names an element, that atom can be of another element from one member to the next, as the one that binds comes first. Outside metals each face has its own zero, its vacuum level, so a change of binding energy between faces includes that of their potentials, and spectra wouldn't show it as it stands. Members can differ in their site and coverage, and their own records have the known errors."], "members": [{"member": "bare Ru(0001)", "note": "1s of C in BuOH, bonded to 3 H and C; counted from free BuOH's C bonded to 3 H and C; its sort is unchecked against measurements", "r²SCAN": -0.94, "RPBE": -1.09, "PBEsol": -0.98}, {"member": "Ru(0001), with a quarter layer of O in hcp hollows (2×2)", "note": "1s of C in BuOH, bonded to 3 H and C; counted from free BuOH's C bonded to 3 H and C; its own record has a doubt; its sort is unchecked against measurements. With a hole in every cell the work function is under 2 eV, so the species probably draws too many electrons.", "r²SCAN": -0.74, "RPBE": -0.81, "PBEsol": -0.78}], "agreement": {"margin": 0.1, "all methods": {"on_each_member's_sign": {"agree": 2, "disagree": 0}, "on_each_pair's_order": {"agree": 1, "disagree": 0}}, "RPBE against r²SCAN": {"on_each_member's_sign": {"agree": 2, "disagree": 0}, "on_each_pair's_order": {"agree": 1, "disagree": 0}, "mean_difference": -0.11, "mean_absolute_difference_as_percent_of_the_mean_size": 13.1, "mean_absolute_difference_in_changes_between_members_as_percent_of_their_mean_size": 40.0}, "PBEsol against r²SCAN": {"on_each_member's_sign": {"agree": 2, "disagree": 0}, "on_each_pair's_order": {"agree": 1, "disagree": 0}, "mean_difference": -0.04, "mean_absolute_difference_as_percent_of_the_mean_size": 4.8, "mean_absolute_difference_in_changes_between_members_as_percent_of_their_mean_size": 0.0}}}, {"quantity": "shift from the substrate's own line, of a surface atom that the species has changed, in eV", "methods_and_checks": ["Plane-wave PAW DFT in VASP 6.6.1, as the difference of total energies with and without a core hole, corrected on a surface for the hole's periodic images. Each functional takes the same structure, which r²SCAN+rVV10 in our DFT code relaxed, mostly from a learned potential's proposal. Each element's binding energies are tied to one measured line, so the functionals' agreement on their size shows little, and it's their changes between members that test them. The runs have a frozen core, and on our test molecules r²SCAN's 2p shifts of Al, Si, P and S were on average 6 to 7% larger than all-electron PySCF's, by up to 0.6 eV, and some metals' were off by as large a share or more. A small shift whose initial- and final-state parts nearly cancel can be off by a larger one. A member with unlike atoms of an element gives the sort that its note names. Unless the quantity names an element, that atom can be of another element from one member to the next, as the one that binds comes first. Outside metals each face has its own zero, its vacuum level, so a change of binding energy between faces includes that of their potentials, and spectra wouldn't show it as it stands. Members can differ in their site and coverage, and their own records have the known errors."], "members": [{"member": "bare Ru(0001)", "note": "3d5/2 of surface Ru bonded to 9 Ru, and to O of the species; its sort is unchecked against measurements", "r²SCAN": -0.17, "RPBE": -0.18, "PBEsol": -0.14}, {"member": "Ru(0001), with a quarter layer of O in hcp hollows (2×2)", "note": "3d5/2 of surface Ru bonded to 9 Ru, and to O of the species; its sort is unchecked against measurements", "r²SCAN": -0.31, "RPBE": -0.29, "PBEsol": -0.25}], "agreement": {"margin": 0.1, "all methods": {"on_each_member's_sign": {"agree": 2, "disagree": 0}, "on_each_pair's_order": {"agree": 1, "disagree": 0}}, "RPBE against r²SCAN": {"on_each_member's_sign": {"agree": 2, "disagree": 0}, "on_each_pair's_order": {"agree": 1, "disagree": 0}, "mean_difference": 0.005, "mean_absolute_difference_as_percent_of_the_mean_size": 6.2, "mean_absolute_difference_in_changes_between_members_as_percent_of_their_mean_size": 21.4}, "PBEsol against r²SCAN": {"on_each_member's_sign": {"agree": 2, "disagree": 0}, "on_each_pair's_order": {"agree": 1, "disagree": 0}, "mean_difference": 0.045, "mean_absolute_difference_as_percent_of_the_mean_size": 18.8, "mean_absolute_difference_in_changes_between_members_as_percent_of_their_mean_size": 21.4}}}]}